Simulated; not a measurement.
{"formula": "La8Al2Ge", "space_group": "C2/m", "property": "electric field gradients and quadrupole couplings", "method": {"name": "r²SCAN", "program": "dft", "known_error": "In our tests on 74 crystals, 83 quadrupole couplings of various elements lay typically 10% from the measured ones, and within 25% four times in five, though small ones can be far off."}, "notes": ["The gradients are for atoms at rest. Vzz is the tensor's principal value of largest size. A coupling is the size of eQVzz/h, for the isotope's tabulated quadrupole moment Q (Stone, IAEA, INDC(NDS)-0833, 2021). A site's number counts its element's sites in the structure's order."], "caution": "Some of these results are doubtful; see the notes after them.", "values": {"sites": {"La1": {"Vzz_1e21_V_per_m2": -4.82, "asymmetry": 0.31, "isotope": "139La", "quadrupole_coupling_size_MHz": 24.0, "highest_NQR_line_MHz": 5.1}, "La2": {"Vzz_1e21_V_per_m2": -14.2, "asymmetry": 0.91, "isotope": "139La", "quadrupole_coupling_size_MHz": 70.5, "highest_NQR_line_MHz": 13.8}, "La3": {"Vzz_1e21_V_per_m2": -4.37, "asymmetry": 0.64, "isotope": "139La", "quadrupole_coupling_size_MHz": 21.8, "highest_NQR_line_MHz": 4.47}, "La4": {"Vzz_1e21_V_per_m2": -9.72, "asymmetry": 0.89, "isotope": "139La", "quadrupole_coupling_size_MHz": 48.4, "highest_NQR_line_MHz": 9.49}, "Al": {"Vzz_1e21_V_per_m2": -1.26, "asymmetry": 0.27, "Vzz_axis": "along b", "isotope": "27Al", "quadrupole_coupling_size_MHz": 4.48, "highest_NQR_line_MHz": 1.33}, "Ge": {"Vzz_1e21_V_per_m2": 3.51, "asymmetry": 0.28, "isotope": "73Ge", "quadrupole_coupling_size_MHz": 16.6, "highest_NQR_line_MHz": 2.75}}}, "structure": {"cell": {"a": 19.15, "b": 5.382, "c": 6.987, "beta": 107.4}, "sites": [["La", "4i", 0.0896, 0, 0.4567], ["La", "4i", 0.1555, 0, 0.9682], ["La", "4i", 0.2837, 0, 0.7143], ["La", "4i", 0.5006, 0, 0.2343], ["Al", "4i", 0.3288, 0, 0.2826], ["Ge", "2a", 0, 0, 0]], "relaxed_in": "r²SCAN", "starting_structure": "a calculated one from the Alexandria database"}, "ground_state": {"method": "r²SCAN", "program": "dft", "energy_above_hull_meV_per_atom": 60, "magnetic_order": "none"}, "notes_on_the_results": {"notes": ["By Löwdin's projections, Al's p orbital along the axis of Vzz holds 0.79 electrons, and the two across it 0.77 each on average. These counts move charge from anions to cations, so they compare only between sites with like neighbours, and to about 0.03 electron. In our tests an imbalance of under 0.2 electron followed the gradient poorly.", "At La1, La2, La3, La4 and Ge, a coarser mesh of k-points may change the gradient by up to a quarter, or by 0.04 × 10²¹ V/m² where it is small.", "Where the asymmetry is near 1, Vzz's sign and axis say little."]}, "run_times": {"this_property": ["r²SCAN single point with electric field gradients, 2 runs (11 atoms): 13 s (280 k-points) and 25 s (576 k-points) on 16 vCPUs (AMD EPYC).", "r²SCAN single point (11 atoms, 280 k-points): 19 s on 16 vCPUs (AMD EPYC).", "Together these used 15 vCPU-minutes."]}}